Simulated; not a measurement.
{"step": "Si2Cl6* → 2 SiCl3*", "covered_by": "PF3*, 6 in the cell, or 3.8 a nm²", "face": "PtSi(011)", "about": "Part of a network of reactions for the thermal atomic layer deposition of PtSi on itself. The slab was cut from the crystal at rev-vdW-DF2's lattice (a = 5.657, b = 3.626, c = 5.967 Å), and is 8.2 Å thick, with its lowest 50% of atoms held and Si outermost. In rev-vdW-DF2 it had the lowest surface energy of 37 endings of 9 low-index faces that aren't polar, each in its smallest cell, at chemical potentials midway between those of the film's equilibria with its two neighbouring solids. In rev-vdW-DF2's tests of this slab with Cl, CO and an adatom, a finer k-mesh than the energies' moved an energy of adsorption by up to 0.02 eV (1.4%), and more held layers by 0.11 eV (9.7%), where the percentages are of those energies' mean size.", "method": "Plane-wave PAW DFT in our DFT code. rev-vdW-DF2 made the structures and vibrations, from starts that learned potentials proposed, and r²SCAN+rVV10, optB88-vdW and RPBE are single points on those structures. optB88-vdW is close kin to rev-vdW-DF2, so their agreement shows little. RPBE has no dispersion, so it binds large fragments too weakly, to the slab and to each other. A star marks what is adsorbed. Energies are electronic, with no zero-point energy unless they say so. PET-MAD ran with D3 dispersion. The slab is Pt48Si48, with its lowest 48 atoms held, in a cell of 1.58 nm² by 30 Å, with a dipole correction. Its k-mesh is 2×2 shifted for structures and 2×2 shifted for energies, which are extrapolated from a Gaussian smearing of 0.2 eV. Each energy had a search for lower electronic states. rev-vdW-DF2's also tested for a magnet, and the other methods have spin only where it found one. In a bond or a structure the slab's atoms are marked (s) and the layer's (l), and z is from the slab's highest atom under the layer alone. Atoms count as bonded within 1.22 times the sum of their covalent radii plus 0.1 Å, and hollows of different stacking aren't told apart. Wavenumbers are with the slab held still, so by the reduced mass the stretch of a bond to one of its atoms is too low, by up to about half where that atom is much the lighter. The layer is held still too, so the stretch of a heavy atom's bond to one of its light atoms can be several times too low. The layer's copies are spectators, and whatever the equation names is added to them. Every structure has that same count, which stay whole on the slab but are arranged anew, and its energy is taken against the layer alone, as its own search arranged it, which needn't be the lowest way. What is added can squeeze the spectators into the rest of a small cell, which can cost more than on a wide face at this coverage. Only a metal atom that is added, bare or in a complex, may bond to spectators, and not if one of its ligands is their like. Any other bond to one counts as another species, and so as another step. Whether such a layer would form, or last at a process's temperature, isn't tested here. Each reactant and product is at its lowest found, in a cell of its own with the whole layer. But Si2Cl6* was sought by landing the free molecule, so a lower form may lie behind a barrier. A path may pass through such a form, and the values still count from the given one.", "the_layer_alone_in_rev-vdW-DF2": {"copies_by_their_bonds": {"P to 2 Si": 2, "P to 1 Si": 2, "P to 1 Pt": 2}}, "search": "The learned potential PET-MAD began 36 scans and 80 guesses with the bonds half made, tried tops in 80 further arrangements of the spectators, and refined the lowest. DFT tried 2 of its lowest paths, and a lower one may exist. Moves between sites, of the spectators too, are taken to be faster than the step.", "known_errors": ["Against 15 barriers of small molecules on Ru, Rh, Ir and NiAl, derived from measurements (three are those of functionals that match molecular beams, one of them RPBE), the mean absolute error was 0.41 eV (46% of the mean size) in rev-vdW-DF2, 0.50 (55%) in r²SCAN+rVV10, 0.35 (39%) in optB88-vdW and 0.16 (18%) in RPBE. On average rev-vdW-DF2 put the 7 from the gas 0.56 eV (77%) too low, the 5 splittings on the surface 0.29 eV (31%) too low and the 3 recombinations 0.28 eV (22%) too high. In rev-vdW-DF2, 29 differences between them of over 0.2 eV (0.87 on average) were 58% off, and 86% had the right sign. So rev-vdW-DF2 missed our pass mark (0.2 eV and 25%, with differences under 50% off and 85% right in sign). RPBE met it. Trends between faces are barely tested. No measured case had a halogen, a precursor or a large ligand, or was on Mo or a silicide.", "That check is of clean faces. Among spectators only two values were checked, water's binding among O on Ru and CO's barrier to burning among O on Rh (with 0.44 of a layer, against the measured 0.5), and the mean absolute error was 0.18 eV (20% of the mean size) in rev-vdW-DF2, 0.33 (37%) in r²SCAN+rVV10, 0.18 (21%) in optB88-vdW and 0.27 (30%) in RPBE. These are too few for a pass.", "A lower arrangement may exist. A fragment that is no step's reactant has seldom had such a start.", "Of 161 random states and tops on covered faces, a search twice as long from another seed found one lower by over 0.1 eV for 29 (18%), by 1.12 eV at most, and only a higher one for 25. It found one for 1 of the 2 that had none.", "In 14 random cases with no spin in the narrower cells, VASP's r²SCAN+rVV10 gave the saddles' heights over their two ends within 0.008 eV of this program's on average (1.0% of their mean size), and 0.04 eV at worst."], "outcome": "On the lowest proposed path DFT couldn't converge this step's saddle, so the barrier is only an estimate, which may be too high or too low. The top is no stationary point: DFT relaxed it with its reacting coordinates held where PET-MAD's path was highest, and with springs on any other bond within the adsorbate that was about to part. ", "top_above_the_reactants_eV": {"clean": {"rev-vdW-DF2": 0.45, "r²SCAN+rVV10": 0.43, "optB88-vdW": 0.51, "RPBE": 0.94}}, "top_above_the_free_molecule_eV": {"clean": {"rev-vdW-DF2": -0.05, "r²SCAN+rVV10": -0.14, "optB88-vdW": -0.16, "RPBE": 1.29}}, "in_rev-vdW-DF2": {"apart": {"Si2Cl6*": "it lies clear of the slab"}, "at_the_top": {"bonds_to_the_slab_Å": {"Si5–Si(s)": [2.61], "Cl6–Pt(s)": [2.57]}, "own_bonds_Å": {"Cl1–Si2": 2.08, "Si2–Cl3": 2.06, "Si2–Cl4": 2.06, "Si2–Si5": 2.5, "Si5–Cl6": 2.59, "Si5–Cl7": 2.08, "Si5–Cl8": 2.12}, "bader_charge_e": -0.49, "bader_charges_e": {"Cl1": -0.73, "Si2": 2.0, "Cl3": -0.71, "Cl4": -0.71, "Si5": 1.56, "Cl6": -0.53, "Cl7": -0.7, "Cl8": -0.67}, "work_function_eV": {"the_layer_alone": 5.01, "with_it": 5.6}, "wavenumbers_cm-1": "30 36 41 64 65 88 89 99 113 136 139 147 154 173 185 192 230 257 297 452 468 512 534 558", "to_the_nearest_spectators_Å": ["Cl6–P(l) 2.84", "Cl7–F(l) 2.85", "Cl1–F(l) 2.96"]}}, "notes": ["On the clean face, the reactants are still whole on both sides of the saddle, so it only changes how they're bound.", "The two faces' tops are bound in unlike ways, so their difference includes a change of path.", "In RPBE the reactant lies above the free molecule at this structure, so barriers and rates from that state mean little there."], "notes_on_the_results": {"doubts": ["The top, with the layer, moves an atom of the slab by about 1.28 Å, so it doesn't simply lie on the face as that was cut.", "Another path has a saddle in rev-vdW-DF2, at +0.75 eV from this top."]}, "run_times": ["a search for a fragment's layers with the learned potential PET-MAD (144 atoms): 4,446 s on 16 vCPUs (AMD EPYC).", "anneals by molecular dynamics, and relaxations with a learned potential, and not DFT (120 atoms): 120 s on one shared H100.", "relaxations with a learned potential, and not DFT (120 atoms): 2 s on one shared H100.", "rev-vdW-DF2 relaxation of a slab in our DFT code, 5 runs (120 atoms): 235 to 891 s each on 16 vCPUs (AMD EPYC, Intel Xeon).", "rev-vdW-DF2 single point on a slab in our DFT code, with a search for lower electronic states, 4 runs (120 to 128 atoms): 74 to 1,625 s each on 16 vCPUs (AMD EPYC, Intel Xeon).", "a search for a fragment's poses with the learned potential PET-MAD (104 atoms): 710 s on 16 vCPUs (AMD EPYC).", "a search for a step's saddles with the learned potential PET-MAD, 2 runs (104 to 128 atoms): 4,074 to 8,413 s each on 16 vCPUs (Intel Xeon).", "a search for a fragment's poses among spectators with the learned potential PET-MAD (128 atoms): 690 s on 16 vCPUs (AMD EPYC).", "rev-vdW-DF2 search for a saddle and its ends in our DFT code, with the learned potential PET-MAD choosing the steps (128 atoms): 4,683 s on 16 vCPUs (Intel Xeon).", "r²SCAN+rVV10 single point on a slab in our DFT code, with a search for lower electronic states, 2 runs (120 to 128 atoms): 358 to 728 s each on 16 vCPUs (Intel Xeon).", "optB88-vdW single point on a slab in our DFT code, with a search for lower electronic states, 2 runs (120 to 128 atoms): 102 to 173 s each on 16 vCPUs (Intel Xeon).", "RPBE single point on a slab in our DFT code, with a search for lower electronic states, 2 runs (120 to 128 atoms): 154 to 191 s each on 16 vCPUs (Intel Xeon).", "rev-vdW-DF2 force constants of an adsorbate by finite differences in our DFT code, 2 runs (128 atoms): 911 to 948 s each on 16 vCPUs (AMD EPYC)."]}